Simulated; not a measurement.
{"formula": "Pr2Ta2O7Cl2", "space_group": "C2/m", "property": "orbital make-up of the electronic states", "method": {"name": "r²SCAN, with Löwdin's projections of the states", "program": "our DFT code", "known_error": "In our tests on 61 crystals, our DFT code and VASP agreed within 0.05 eV on a centre and 1 point on a share nine times in ten, but another choice of orbitals often changes a share by 10 to 60% of itself, and typically moves a centre by 0.1 eV, or by 0.3 for an early metal's d and 0.7 for a metal's p."}, "notes": ["Our DFT code projects the states on free atoms' orbitals, made orthogonal by Löwdin's method, and our own script averages over energy, so counts and shares are approximate.", "A shell's centre is the mean energy of the middle 80% of its filled states, over all its element's atoms, and its marks are the means around their 10% and 90% points. Its count includes its share of the bonds, so a formally empty shell has one too.", "What a shell has below the lowest energy that is counted, as in the 2s bands of N, O and F, is left out, so its count can be short.", "Energies are from the valence-band top, and states are counted down to −12 eV. A shell may have gaps between its marks, so its centre is a mean and needn't be a level. Weight in a distant band can pull a mark far out, and the centre too.", "The shares of the highest filled and the lowest empty state are means over any states that are degenerate with them. Those within 0.3 eV can differ, since a flatter band nearby can outweigh that state.", "The rest of the states lies in shells that aren't named, such as most elements' outer s, or in no orbital, as between the atoms. Most metals' empty p shells aren't projected on, so their neighbours' counts and shares take in part of that weight.", "The d shell of Pr is wide enough to take in part of the neighbours' states, so its weight in the filled states can be too high.", "These states are calculated without spin–orbit coupling, which would split Ta 5d.", "The remaining notes are on the crystal's structure and ground state.", "Pr is calculated as trivalent, with its 4f electrons held in the core, so their moment and levels are left out. Its PAW file is pslibrary's, regenerated with an added f projector that was set by agreement with VASP.", "Pr's filled 4f level can really lie above the anions' bands, and narrow the gap greatly.", "The gap in r²SCAN is usually too narrow, unless a real 4f level lies inside it.", "The ground state's values with spin–orbit coupling are our DFT code's without it, plus the changes that VASP finds in r²SCAN, since our DFT code can't add it with our PAW files that hold 4f electrons in the core."], "values": {"filled_shells": {"Pr 5d": {"electrons_per_atom": 1.2, "centre_eV": -2.35, "lower_mark_eV": -4.0, "upper_mark_eV": -0.8}, "Ta 5d": {"electrons_per_atom": 2.3, "centre_eV": -3.61, "lower_mark_eV": -5.0, "upper_mark_eV": -1.7}, "O 2p": {"electrons_per_atom": 4.9, "centre_eV": -2.13, "lower_mark_eV": -4.4, "upper_mark_eV": -0.5}, "Cl 3p": {"electrons_per_atom": 5.4, "centre_eV": -1.46, "lower_mark_eV": -2.9, "upper_mark_eV": -0.4}}, "shares_within_0.3_eV_of_the_valence_band_top_percent": {"O 2p": 71, "Cl 3p": 25, "Pr 5d": 1, "Ta 5d": 1, "the rest": 2}, "shares_within_0.3_eV_of_the_conduction_band_bottom_percent": {"Ta 5d": 87, "O 2p": 9, "Pr 5d": 2, "the rest": 2}, "shares_of_the_highest_filled_state_percent": {"O 2p": 97, "Cl 3p": 1, "Pr 5d": 1, "the rest": 1}, "shares_of_the_lowest_empty_state_percent": {"Ta 5d": 92, "O 2p": 6, "Pr 5d": 2, "the rest": 1}}, "structure": {"cell": {"a": 15.475, "b": 3.936, "c": 6.938, "beta": 113.48}, "sites": [["Pr", "4i", 0.3093, 0, 0.3353], ["Ta", "4i", 0.0342, 0, 0.2967], ["O", "2a", 0, 0, 0], ["O", "4i", 0.0802, 0, 0.6518], ["O", "4i", 0.1729, 0, 0.4278], ["O", "4i", 0.4565, 0, 0.6665], ["Cl", "4i", 0.3224, 0, 0.9326]], "relaxed_in": "r²SCAN", "starting_structure": "a calculated one from the Materials Project"}, "ground_state": {"method": "r²SCAN", "program": "our DFT code", "energy_above_hull_meV_per_atom": 0, "magnetic_order_without_4f_moments": "none"}, "run_times": {"this_property": ["Our DFT code, r²SCAN single point with density of states (13 atoms, 196 k-points, 2,025-point k-mesh for the density of states): 40 s on 16 vCPUs (AMD EPYC)."]}}